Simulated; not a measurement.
{"formula": "Sr2Cu3InSn4", "space_group": "P-4m2", "property": "optical response and colour of a metal", "method": {"name": "r²SCAN", "program": "dft", "known_error": "In our tests on 21 metals, its reflectance near 633 nm missed the measured one by 4 percentage points in the median, but by 19 to 28 in copper, TiN and AuAl₂, and in an earlier test by 38 in VN."}, "notes": ["The spectrum is that of independent particles, without local fields or spin–orbit coupling. The free electrons' damping isn't calculated, but taken as 0.1 eV. The transitions between bands are smeared by 0.1 eV, and their lifetimes, which would smooth peaks and dips, are left out.", "A reflectance is a flat surface's at normal incidence, and the colour is that of its mirror reflection in daylight. They and ε are means over polarisations. The film is free-standing and has that mean ε, and the sunlight is AM1.5G. The sphere is far smaller than the wavelength, and a value for a range is a mean over photon energy. The dip is the lowest clear local minimum from 390 to 750 nm, and its place is only rough.", "r²SCAN puts the filled d bands of Cu too high, so any transitions from them begin too low, in a true metal by some tenths of an eV.", "The lowest plasmon is taken as the first energy at which ε₁ rises through zero with an ε₂ under 2, or under 5 if that zero is sharp. The strongest peak of energy loss can lie far higher. Over 8 eV ε₁ often grazes zero, so the plasmon can be many eV wide, and another zero could have counted. Its energy hasn't been tested against measurement.", "The remaining notes are on the crystal's structure and ground state.", "r²SCAN puts grey tin, the reference for Sn, about 0.1 eV per atom too far below white tin, the metal (against the real difference in Mehl et al., arXiv:2010.07168). So a metal's formation energy can be about 0.1 eV too high for each Sn atom, as our fit to measured intermetallics also finds, with a wide scatter. That changes its energy above the hull only where elemental Sn is a competing phase."], "values": {"unscreened_plasma_energy_of_free_electrons_eV": 4.47, "least_unscreened_plasma_energy_over_polarisations_eV": 2.26, "polarisation_of_plasmon_and_onset": "across c", "lowest_plasmon_eV": 12.28, "interband_onset_eV": null, "reflectance_percent": {"450 nm": 52, "550 nm": 53, "633 nm": 48, "650 nm": 48}, "permittivity_at_633_nm": {"ε1": 5.7, "ε2": 19}, "dip_in_reflectance": {"wavelength_nm": 650, "reflectance_percent": 48}, "interband_ε2": {"0.5 eV": 36, "0.75 eV": 22, "1 eV": 14, "1.25 eV": 12, "1.5 eV": 17, "2 eV": 19, "3 eV": 17, "5 eV": 6.5}, "colour_CIELAB": {"L*": 77, "a*": -3, "b*": 0, "C*": 3}, "sunlight_absorbed_by_an_opaque_piece_percent": 44, "daylight_through_a_10_nm_film_percent": 22, "width_of_hyperbolic_range_eV": 0.04, "absorption_of_a_small_sphere_in_water_um2_per_um3": {"400 to 700 nm": 13, "700 to 1350 nm": 6.6}, "mean_interband_ε2_from_800_to_2500_nm": 18}, "structure": {"cell": {"a": 4.503, "c": 11.616}, "sites": [["Sr", "2g", 0, 0.5, 0.2591], ["Cu", "1a", 0, 0, 0], ["Cu", "2g", 0, 0.5, 0.6294], ["In", "1b", 0.5, 0.5, 0], ["Sn", "1c", 0.5, 0.5, 0.5], ["Sn", "1d", 0, 0, 0.5], ["Sn", "2g", 0, 0.5, 0.8517]], "relaxed_in": "r²SCAN", "starting_structure": "a calculated one from the Alexandria database"}, "ground_state": {"method": "r²SCAN", "program": "dft", "energy_above_hull_meV_per_atom": 22, "magnetic_order": "none"}, "notes_on_the_results": {"notes": ["The free electrons' plasma energy is 4.47 eV (5.2 across c and 2.3 along c). The plasmon is given for light polarised across c, where the crystal conducts best. That polarisation's ε₁ first rises through zero at 1.76 eV, but with an ε₂ of 15 that is too damped to count as a plasmon. The lowest zero that is sharp, or has little loss, is the plasmon at 12.28 eV.", "Up to 8 eV, the mean ε₂ of the transitions between bands has a local peak of 21 at 2.2 eV. For light polarised across c, the ε₂ of the transitions between bands is already over 1 at 0.3 eV, the lowest energy that is looked at, so no onset is given. A clear window, in which it stays under 1 just above the plasmon, is looked for only where the plasmon lies under 5 eV.", "At 633 nm, depending on the polarisation, it reflects 46% across c and 53% along c, a contrast of 7 points.", "The absorption of a small sphere of it in water has no strong, clear peak between 0.5 and 5 eV, but rises to 83 μm² per μm³ by 5 eV. The sphere's plasmon needs ε₁ near −3.5 and a small ε₂.", "From 0.85 eV to 1.75 eV, ε₁ is negative for one polarisation and positive for another, and that is the widest of several such stretches. But to count as hyperbolic it has to be larger in size than ε₂ in both, and no such range is 0.05 eV wide. Within that stretch it comes nearest at 1.08 eV, where ε is −17 + 16i across c and 11 + 9.8i along c."]}, "run_times": {"this_property": ["r²SCAN single point with independent-particle optics (10 atoms, 256 k-points, 128-point k-mesh for the optics, 150 bands, k·p interpolation between the k-points): 1.9 min on 4 vCPUs (AMD EPYC)."]}}